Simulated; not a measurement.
{"formula": "LiCaWF8", "space_group": "I-4", "property": "orbital make-up of the electronic states", "method": {"name": "r²SCAN+U (U = 3 eV on W), with Löwdin's projections of the states", "program": "our DFT code", "known_error": "In our tests on eleven compounds of Cr to Ni, VASP's U, which acts on other orbitals than our DFT code's, gave the d states 1 to 9 points more of the valence edge, in one made the lowest empty state another band's, and moved the d states' centre up by up to 0.4 eV and the anion's p down by up to 0.6 in the five where those were compared, while another choice of orbitals often changes a share by 10 to 60% of itself."}, "notes": ["Our DFT code projects the states on free atoms' orbitals, made orthogonal by Löwdin's method, and our own script averages over energy, so counts and shares are approximate.", "A shell's centre is the mean energy of the middle 80% of its filled states, over all its element's atoms, and its marks are the means around their 10% and 90% points. Its count includes its share of the bonds, so a formally empty shell has one too.", "What a shell has below the lowest energy that is counted, as in the 2s bands of N, O and F, is left out, so its count can be short.", "Energies are from the valence-band top, and states are counted down to −12 eV. A shell may have gaps between its marks, so its centre is a mean and needn't be a level. Weight in a distant band can pull a mark far out, and the centre too.", "The U lowers the filled states of the shell that it acts on and raises the empty ones, so these figures depend on its size.", "The shares of the highest filled and the lowest empty state are means over any states that are degenerate with them. Those within 0.3 eV can differ, since a flatter band nearby can outweigh that state.", "The rest of the states lies in shells that aren't named, such as most elements' outer s, or in no orbital, as between the atoms. Most metals' empty p shells aren't projected on, so their neighbours' counts and shares take in part of that weight.", "The empty d shell of Ca is projected on for the shares, and not for the counts.", "The d shell of Ca is wide enough to take in part of the neighbours' states, so its weight in the filled states can be too high.", "These states are calculated without spin–orbit coupling, which would split W 5d.", "The remaining notes are on the crystal's structure and ground state.", "The gap in r²SCAN+U may be too narrow, but a U on Mo or W can also open a gap in a crystal that is really a metal.", "The magnetic orders were compared without spin–orbit coupling, which is strong on W, and can change which is lowest.", "r²SCAN+U can choose the wrong magnetic order, or give one to a crystal that really has none.", "A U can give moments to a compound with one d electron that really has none, as it does the metal SrVO₃, and VO₂, whose ions really pair."], "caution": "The crystal's structure or ground state is in some doubt; see the notes after the results.", "values": {"filled_shells": {"W 5d": {"electrons_per_atom": 2.9, "centre_eV": -5.19, "lower_mark_eV": -6.5, "upper_mark_eV": -0.1}, "F 2p": {"electrons_per_atom": 5.6, "centre_eV": -4.17, "lower_mark_eV": -6.3, "upper_mark_eV": -2.7}}, "shares_within_0.3_eV_of_the_valence_band_top_percent": {"W 5d": 60, "F 2p": 37, "Ca 3d": 1, "the rest": 2}, "shares_within_0.3_eV_of_the_conduction_band_bottom_percent": {"W 5d": 68, "F 2p": 23, "Ca 3d": 2, "the rest": 7}, "shares_of_the_highest_filled_state_percent": {"W 5d": 59, "F 2p": 39, "Ca 3d": 1, "the rest": 1}, "shares_of_the_lowest_empty_state_percent": {"W 5d": 68, "F 2p": 21, "Ca 3d": 2, "the rest": 9}, "other_spins_edge_below_the_valence_band_top_eV": 2.42, "other_spins_edge_above_the_conduction_band_bottom_eV": 0.47, "top_and_bottom_have_opposite_spins": false}, "structure": {"cell": {"a": 5.066, "c": 10.379}, "sites": [["Li", "2a", 0, 0, 0], ["Ca", "2c", 0, 0.5, 0.25], ["W", "2b", 0, 0, 0.5], ["F", "8g", 0.1403, 0.193, 0.6496], ["F", "8g", 0.1877, 0.7137, 0.069]], "relaxed_in": "r²SCAN+U (U = 3 eV on W)", "starting_structure": "a calculated one, made by putting other elements into a structure from the Materials Project or the Crystallography Open Database and relaxing it with the learned potential PET-OMat"}, "ground_state": {"method": "r²SCAN+U", "program": "our DFT code", "energy_above_hull_meV_per_atom": 14, "magnetic_order": "ferromagnetic", "kind_of_order_is_decided_in_this_method": false}, "notes_on_the_results": {"notes": ["The remaining notes are on the crystal's structure and ground state.", "The magnetic order is undecided, since the lowest states are too close to rank with confidence.", "The electrons with a U may settle in several states, and this is the lowest that a search found in this cell."]}, "run_times": {"this_property": ["Our DFT code, r²SCAN+U single point with density of states, 2 runs (11 atoms, 6×6×6 k-mesh, 12×12×12 k-mesh for the density of states, spin-polarised): 20 to 21 s each on 16 vCPUs (AMD EPYC).", "Of these, the runs added for the analysis of the shells (methods run: r²SCAN+U) used 5.6 vCPU-minutes.", "Of these, the runs added for the analysis of the band edges (methods run: r²SCAN+U) used 5.3 vCPU-minutes.", "A calculation may also rest on runs that weren't added for it."]}}